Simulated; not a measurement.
{"formula": "VCr2", "space_group": "Cmcm", "property": "relaxed structure and formation energy", "method": {"name": "r²SCAN", "program": "dft", "known_error": "On magnetic metals in our tests, it missed measured formation enthalpies by 0.08 eV per atom and volumes by 2% on average. Its competing phases and elements may have used any of our builds. Put on one zero, their energies agreed within 0.13 meV per atom in nine of ten, but about one magnetic run in fifty ended in another state."}, "notes": ["A learned potential took the relaxation's first steps, and DFT finished it. No distortion of lower symmetry was looked for, except any that an order of spins or orbitals brings, so the crystal may be unstable against one.", "The hull is built from a list of measured and predicted phases of these elements, in the same method. Most of those were relaxed by a learned potential and then loosely by DFT, which in a few left the potential's cell as it was.", "In our tests the cohesive energies of 22 transition metals missed by 0.4 eV per atom on average, and a compound carries its elements' errors in proportion.", "The states at the Fermi level are averaged over about 0.1 eV.", "A label such as Cr1 counts that element's sites, in the structure's order.", "The formation energy is relative to bcc V and antiferromagnetic bcc Cr.", "r²SCAN puts the magnetic metals Cr, Fe and Co too low in energy beside many of their compounds, so one that has been made can seem unstable, most of all where that element is among its competing phases. In our tests, the formation energies of CoSb, Co₂P, Zr₂Co, HfCo₂, FeGe, FeSi and Cr₃Si lay about 0.1 to 0.2 eV per atom above measured ones, but those of Pt's alloys with Cr or Fe (CrPt₃, FePt, FePt₃ and Fe₃Pt) lay about as far below.", "r²SCAN can give a metal moments that are too large, or that the real one lacks, and can choose the wrong order."], "structure": {"cell": {"a": 2.95, "b": 12.589, "c": 4.137}, "sites": [["V", "4c", 0, 0.0807, 0.25], ["Cr", "4c", 0, 0.4151, 0.25], ["Cr", "4c", 0, 0.7518, 0.25]], "relaxed_in": "r²SCAN", "before_relaxation": {"source": "a calculated one from the Alexandria database", "space_group": "Cmcm", "cell": {"a": 2.889, "b": 12.341, "c": 4.073}, "sites": [["V", "4c", 0, 0.0833, 0.25], ["Cr", "4c", 0, 0.4133, 0.25], ["Cr", "4c", 0, 0.753, 0.25]]}}, "values": {"formation_energy_eV_per_atom": 0.027, "energy_above_hull_meV_per_atom": 27, "cohesive_energy_eV_per_atom": 3.85, "band_gap_eV": 0.0, "states_at_fermi_level_per_eV_per_atom": 0.68, "unenhanced_sommerfeld_coefficient_mJ_per_K2_per_mol_of_atoms": 1.61, "density_g_per_cm3": 6.7, "volume_Å3_per_atom": 12.8, "magnetic_order": "antiferromagnetic", "kind_of_order_is_decided_in_this_method": true, "net_moment_μB_per_formula_unit": 0.0, "dimensions_of_bonding": 3, "is_polar": false, "nearest_neighbours_Å": {"Cr–Cr": 2.53, "V–Cr": 2.54}, "neighbours": {"V": "10 Cr (8 at 2.54 to 2.61 and 2 at 2.95 Å) and 4 V (2 at 2.90 and 2 at 2.95 Å)", "Cr1": "8 Cr (2 at 2.53, 4 at 2.95 and 2 at 2.97 Å) and 6 V (4 at 2.54 and 2 at 2.55 Å)", "Cr2": "10 Cr (2 at 2.53, 4 at 2.54 and 4 at 2.95 Å) and 4 V (2 at 2.61 and 2 at 2.95 Å)"}, "lowest_mixture_of_other_formulas": [{"formula": "Cr", "share_of_atoms": 0.667}, {"formula": "V", "share_of_atoms": 0.333}], "energy_above_that_mixture_meV_per_atom": 27}, "notes_on_the_results": {"notes": ["Another structure of this formula, one from OQMD in space group I4/mmm, lies 5 meV per atom above the crystal, which counts as a tie, and has nearly the same volume."]}, "run_times": {"relaxation_and_ground_state": ["The learned potential PET-OMat, first guess at the structure, which DFT may not use (6 atoms): 9 s on 4 vCPUs (AMD EPYC).", "r²SCAN single point, 24 runs: from 4 s (6 atoms, 450 k-points, light settings) to 27 s (6 atoms, 450 k-points, spin-polarised, light settings) on 4 vCPUs, summing to 5.0 min.", "r²SCAN single point, 12 runs (12 atoms, spin-polarised): from 10 s to 21 s (both of those: 240 k-points, light settings) on 16 vCPUs, summing to 2.6 min.", "r²SCAN relaxation, 8 runs: from 8 s (6 atoms, 1,296 k-points, 4 steps) to 19 s (12 atoms, 280 k-points, spin-polarised, 8 steps) on 16 vCPUs (AMD EPYC), summing to 1.9 min.", "r²SCAN relaxation (6 atoms, 560 k-points, 8 steps): 32 s on 4 vCPUs (Intel Xeon).", "r²SCAN single point, 5 runs (6 atoms, spin-polarised): from 22 s (480 k-points, light settings) to 88 s (450 k-points, light settings) on 4 vCPUs, summing to 3.6 min.", "r²SCAN single point with band energies (12 atoms, 576 k-points, bands at 252 k-points, spin-polarised): 27 s on 16 vCPUs (AMD EPYC).", "Together these used 1.9 vCPU-hours."]}}